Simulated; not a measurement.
{"formula": "Cs2MgGe3Se8", "space_group": "P2_12_12_1", "property": "relaxed structure and ground state", "method": {"name": "rVV10", "program": "VASP 6.6.1", "in_general": "The crystal is relaxed with density functional theory in VASP, a plane-wave PAW code, using rVV10, a nonlocal van der Waals functional, with spin. DFT starts from a learned potential's guess (PET-MAD or PET-OMat) where that lies near the starting structure, and from the starting structure too where the guess goes far. A few collinear magnetic orders are tried wherever a moment survives, and the relaxation keeps the starting symmetry unless such an order lowers it. All this is at 0 K, for perfectly ordered crystals, without zero-point energy, spin–orbit coupling or a Hubbard U. VASP gives the energies, forces and stresses, and our own optimiser moves the atoms and the cell, with the stress corrected for the finite cutoff."}, "structure": {"cell": {"a": 7.73, "b": 12.544, "c": 18.11}, "sites": [["Cs", "4a", 0.2296, 0.1843, 0.3468], ["Cs", "4a", 0.2432, 0.12, 0.9482], ["Mg", "4a", 0.0144, 0.0022, 0.653], ["Ge", "4a", 0.0097, 0.5255, 0.3462], ["Ge", "4a", 0.2374, 0.5537, 0.6765], ["Ge", "4a", 0.2416, 0.5666, 0.017], ["Se", "4a", -0.0083, 0.3945, 0.449], ["Se", "4a", 0.0139, 0.9075, 0.2641], ["Se", "4a", 0.0124, 0.1272, 0.768], ["Se", "4a", 0.0204, 0.1268, 0.537], ["Se", "4a", 0.2216, 0.3633, 0.6424], ["Se", "4a", 0.238, 0.1377, 0.1504], ["Se", "4a", 0.2351, 0.3761, 0.0498], ["Se", "4a", 0.2389, 0.367, 0.8413]], "relaxed_in": "rVV10", "starting_structure": "a measured one from the Crystallography Open Database", "before_relaxation": {"space_group": "P2_12_12_1", "cell": {"a": 7.663, "b": 12.724, "c": 17.772}, "sites": [["Cs", "4a", 0.2306, 0.1874, 0.3483], ["Cs", "4a", 0.2442, 0.1261, 0.9462], ["Mg", "4a", 0.0193, 0.001, 0.6524], ["Ge", "4a", 0.0168, 0.5255, 0.3467], ["Ge", "4a", 0.235, 0.5501, 0.6776], ["Ge", "4a", 0.2399, 0.56, 0.017], ["Se", "4a", 0, 0.4027, 0.4497], ["Se", "4a", 0.0038, 0.9127, 0.2622], ["Se", "4a", 0.0089, 0.1212, 0.7677], ["Se", "4a", 0.0154, 0.1207, 0.5353], ["Se", "4a", 0.221, 0.3694, 0.6402], ["Se", "4a", 0.2285, 0.1313, 0.1501], ["Se", "4a", 0.2341, 0.3796, 0.053], ["Se", "4a", 0.2365, 0.3719, 0.8435]]}}, "values": {"volume_Å3_per_atom": 31.36, "density_g_per_cm3": 4.31, "formation_energy_eV_per_atom": -0.705, "band_gap_eV": 1.05, "least_direct_gap_eV": 1.05, "magnetic_order": "none"}, "measured": ["Measured at an unlisted temperature: a = 7.663 Å, b = 12.724 Å and c = 17.772 Å (Morris et al., Chemistry of Materials, 2013; COD 4001805). The relaxed volume is 1.3% larger. In the measured cell, the relaxed fractional coordinates put every atom within 0.13 Å of its measured place. One Cs atom's nearest Cs in the measured crystal lies at 4.36 Å, and in the relaxed one those two lie 4.24 Å apart. Either the calculation or the measurement may be at fault, since published coordinates are often much less sure than the cell."], "notes_on_the_results": {"notes": ["Relaxed Cs₂MgGe₃Se₈: space group P2_12_12_1, 56 atoms in the primitive cell, 31.36 Å³ per atom, 4.31 g/cm³", "Neighbours: Cs1 has 10 Se at 3.60 to 4.33 Å and 1 Cs at 4.24 Å [1 more Se at 4.61 Å]. Cs2 has 9 Se at 3.65 to 3.94 Å. Mg has 4 Se at 2.59 to 2.62 Å [MgSe₄ tetrahedron, angles 97 to 116°]. Ge1, Ge2 and Ge3 have 4 Se at 2.36 to 2.49 Å [GeSe₄ tetrahedron, angles 97 to 117°]. Se1 has 2 Ge at 2.45 and 2.49 Å (101° apart) and 3 Cs (1 at 3.71, 1 at 3.84 and 1 at 4.33 Å). Se2 and Se7 have 2 Ge at 2.44 to 2.49 Å (83 to 100° apart) and 3 Cs at 3.70 to 4.13 Å. Se3 and Se6 have 1 Ge at 2.36 to 2.38 Å, 1 Mg at 2.60 to 2.61 Å and 2 Cs at 3.60 to 3.83 Å. Se4 has 1 Ge at 2.37 Å, 1 Mg at 2.62 Å and 3 Cs (1 at 3.87, 1 at 3.89 and 1 at 3.94 Å). Se5 has 2 Ge at 2.45 and 2.47 Å (83° apart) and 2 Cs at 3.85 and 3.98 Å. Se8 has 1 Ge at 2.37 Å, 1 Mg at 2.59 Å and 1 Cs at 3.65 Å. The shortest Ge–Ge distance is 3.26 Å and Mg–Ge 3.71 Å.", "Formation energy: −0.705 eV per atom, from bcc Cs (space group Im-3m), hcp Mg (space group P6_3/mmc), Ge (space group Fd-3m) and trigonal Se (space group P3_121).", "Magnetism: no moments survive from a start with parallel spins.", "Band gap (rVV10): 1.05 eV, direct, at Γ. The valence bands are as high at a point near k = (0, 0, 0.33), to within 0.01 eV. Here k is in the reciprocal axes of the conventional cell."]}, "run_times": {"this_calculation": ["The learned potential PET-MAD, first guess at the structure, which DFT may not use (56 atoms): 18 s on 4 vCPUs (AMD EPYC).", "VASP, rVV10 single point, 2 runs (56 atoms): 16 min (4 k-points, spin-polarised, light settings) and 19 min (12 k-points) on 32 vCPUs.", "The learned potential PET-OMat, finite-difference Hessian to precondition DFT's relaxation (56 atoms): 22 s on 4 vCPUs (Intel Xeon).", "VASP, rVV10 relaxation (56 atoms, 4 k-points, 10 steps): 47 min on 32 vCPUs (AMD EPYC).", "VASP, rVV10 single point with band energies (56 atoms, 6 k-points, bands at 44 k-points): 95 min on 32 vCPUs (AMD EPYC).", "Together these used 94 vCPU-hours."]}}